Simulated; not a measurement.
{"formula": "Na3SbSe3", "space_group": "P2_13", "property": "Bader charges", "method": {"name": "r²SCAN+rVV10, with Bader's analysis of the density", "program": "our DFT code", "known_error": "In our tests on over 100 crystals, our DFT code's and VASP's mean charges of an element differed by 0.01 e in the median, and by about 0.3 e at most, in perchlorates, where our DFT code's match a calculation with all the electrons."}, "notes": ["A Bader charge is not an oxidation state: in a salt it's usually smaller, and in an alloy it also counts how the atoms share the space.", "Our own script averages the atoms' charges, and gives any maximum of the density on a bond between two like atoms of a non-metal or metalloid to those atoms.", "The values leave out spin–orbit coupling.", "The remaining notes are on the crystal's structure and ground state.", "The gap in r²SCAN+rVV10 is typically 20 to 30% too narrow, by our tests."], "values": {"mean_charges_e": {"Na": 0.85, "Sb": 0.86, "Se": -1.14}, "mean_basin_volumes_Å3": {"Na": 9.9, "Sb": 27.4, "Se": 40.2}}, "structure": {"cell": {"a": 8.923}, "sites": [["Na", "4a", 0.0822, 0.0822, 0.0822], ["Na", "4a", 0.3137, 0.3137, 0.3137], ["Na", "4a", 0.8231, 0.8231, 0.8231], ["Sb", "4a", 0.5364, 0.5364, 0.5364], ["Se", "12b", 0.0015, 0.7396, 0.1138]], "relaxed_in": "r²SCAN+rVV10", "starting_structure": "a calculated one from the Materials Project"}, "ground_state": {"method": "r²SCAN+rVV10", "program": "our DFT code", "energy_above_hull_meV_per_atom": 0, "magnetic_order": "none"}, "run_times": {"this_property": ["Our DFT code, r²SCAN+rVV10 single point with Bader charges (28 atoms, 54 k-points): 22 s on 16 vCPUs (AMD EPYC)."]}}